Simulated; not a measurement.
{"formula": "Na3YI6", "space_group": "C2", "property": "electric field gradients and quadrupole couplings", "method": {"name": "r²SCAN+rVV10", "program": "dft", "known_error": "In our tests on 74 crystals, 83 quadrupole couplings of various elements lay typically 10% from the measured ones, and within 25% four times in five, though small ones can be far off."}, "notes": ["The gradients are for atoms at rest. Vzz is the tensor's principal value of largest size. A coupling is the size of eQVzz/h, for the isotope's tabulated quadrupole moment Q (Stone, IAEA, INDC(NDS)-0833, 2021). A site's number counts its element's sites in the structure's order.", "Spin–orbit coupling is left out, which can move the gradients at and beside I. In our tests it moved some heavy elements' by next to nothing, and Bi's in Bi₂Se₃ by over half.", "The remaining notes are on the crystal's structure and ground state.", "The gap of a halide in r²SCAN+rVV10 is typically 25 to 35% too narrow, by our tests.", "With spin–orbit coupling a gap in r²SCAN+rVV10 is usually too narrow, so it needn't be nearer the real one than the gap without."], "caution": "Some of these results are doubtful; see the notes after them.", "values": {"sites": {"Na1": {"Vzz_1e21_V_per_m2": 0.043, "asymmetry": 0.69, "isotope": "23Na", "quadrupole_coupling_size_MHz": 0.109, "highest_NQR_line_MHz": 0.059}, "Na2": {"Vzz_1e21_V_per_m2": 0.2, "asymmetry": 0.31, "isotope": "23Na", "quadrupole_coupling_size_MHz": 0.504, "highest_NQR_line_MHz": 0.256}, "Na3": {"Vzz_1e21_V_per_m2": -0.198, "asymmetry": 0.36, "isotope": "23Na", "quadrupole_coupling_size_MHz": 0.499, "highest_NQR_line_MHz": 0.255}, "Y": {"Vzz_1e21_V_per_m2": -0.85, "asymmetry": 0.61}, "I1": {"Vzz_1e21_V_per_m2": 9.24, "asymmetry": 0.93, "Vzz_axis": "towards a neighbouring Y", "isotope": "127I", "quadrupole_coupling_size_MHz": 154, "highest_NQR_line_MHz": 41.1}, "I2": {"Vzz_1e21_V_per_m2": 9.65, "asymmetry": 0.9, "Vzz_axis": "towards a neighbouring Y", "isotope": "127I", "quadrupole_coupling_size_MHz": 160, "highest_NQR_line_MHz": 43.1}, "I3": {"Vzz_1e21_V_per_m2": 16.3, "asymmetry": 0.03, "Vzz_axis": "along its bonds to Na and Y", "isotope": "127I", "quadrupole_coupling_size_MHz": 271, "highest_NQR_line_MHz": 81.4}}}, "structure": {"cell": {"a": 7.752, "b": 13.359, "c": 7.692, "beta": 110.04}, "sites": [["Na", "2a", 0, 0, 0], ["Na", "2a", 0, 0.3352, 0], ["Na", "2b", 0, 0.8382, 0.5], ["Y", "2a", 0, 0.6671, 0], ["I", "4c", 0.2374, 0.6675, 0.7575], ["I", "4c", 0.2435, 0.8267, 0.2472], ["I", "4c", 0.2434, 0.508, 0.2468]], "relaxed_in": "r²SCAN+rVV10", "starting_structure": "a guess, made by putting other elements into another crystal's structure, and relaxing or resizing it with learned potentials"}, "ground_state": {"method": "r²SCAN+rVV10", "program": "dft", "energy_above_hull_meV_per_atom": 9, "magnetic_order": "none"}, "notes_on_the_results": {"notes": ["By Löwdin's projections, I1's p orbital along the axis of Vzz holds 1.78 electrons, and the two across it 1.87 each on average; I2's p orbital along the axis of Vzz holds 1.77 electrons, and the two across it 1.87 each on average; I3's p orbital along the axis of Vzz holds 1.77 electrons, and the two across it 1.88 each on average. These counts move charge from anions to cations, so they compare only between sites with like neighbours, and to about 0.03 electron. In our tests an imbalance of under 0.2 electron followed the gradient poorly.", "Where the asymmetry is near 1, Vzz's sign and axis say little."]}, "run_times": {"this_property": ["r²SCAN+rVV10 single point with electric field gradients (10 atoms, 5×5×5 k-mesh): 12 s on 16 vCPUs (Intel Xeon).", "r²SCAN+rVV10 single point (10 atoms, 5×5×5 k-mesh): 17 s on 16 vCPUs (Intel Xeon).", "Together these used 7.7 vCPU-minutes."]}}